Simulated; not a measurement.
{"formula": "LaMg4Pt", "space_group": "Pmma", "property": "electric field gradients and quadrupole couplings", "method": {"name": "r²SCAN", "program": "dft", "known_error": "These runs use's own PAW data, which differ from the ground state's."}, "notes": ["The gradients are for atoms at rest. Vzz is the tensor's principal value of largest size. A coupling is the size of eQVzz/h, for the isotope's tabulated quadrupole moment Q (Stone, IAEA, INDC(NDS)-0833, 2021). A site's number counts its element's sites in the structure's order.", "Spin–orbit coupling is left out, which can move the gradients at and beside Pt. In our tests it moved some heavy elements' by next to nothing, and Bi's in Bi₂Se₃ by over half.", "We haven't compared a gradient at Pt with measurement, so the known error doesn't cover it."], "caution": "Some of these results are doubtful; see the notes after them.", "values": {"sites": {"La": {"Vzz_1e21_V_per_m2": 6.47, "asymmetry": 0.12, "isotope": "139La", "quadrupole_coupling_size_MHz": 32.2, "highest_NQR_line_MHz": 6.89}, "Mg1": {"Vzz_1e21_V_per_m2": -2.88, "asymmetry": 0.1, "isotope": "25Mg", "quadrupole_coupling_size_MHz": 13.9, "highest_NQR_line_MHz": 4.16}, "Mg2": {"Vzz_1e21_V_per_m2": 0.93, "asymmetry": 0.17, "isotope": "25Mg", "quadrupole_coupling_size_MHz": 4.48, "highest_NQR_line_MHz": 1.33}, "Mg3": {"Vzz_1e21_V_per_m2": 1.23, "asymmetry": 0.2, "isotope": "25Mg", "quadrupole_coupling_size_MHz": 5.9, "highest_NQR_line_MHz": 1.76}, "Pt": {"Vzz_1e21_V_per_m2": 11.8, "asymmetry": 0.78, "Vzz_axis": "along c (towards a neighbouring La)"}}}, "structure": {"cell": {"a": 8.705, "b": 4.305, "c": 7.572}, "sites": [["La", "2e", 0.25, 0, 0.4051], ["Mg", "2a", 0, 0, 0], ["Mg", "2f", 0.25, 0.5, 0.039], ["Mg", "4j", 0.0648, 0.5, 0.7044], ["Pt", "2e", 0.25, 0, 0.7955]], "relaxed_in": "r²SCAN", "starting_structure": "a guess, made by putting other elements into a known structure and scaling its cell"}, "ground_state": {"method": "r²SCAN", "program": "dft", "energy_above_hull_meV_per_atom": 20, "magnetic_order": "none"}, "notes_on_the_results": {"notes": ["By Löwdin's projections in the DFT code, Pt's d orbitals hold 9.40 electrons, and dxy + dx²−y² − (dxz + dyz)/2 − dz² is +0.08, with z along the axis of Vzz. These counts move charge from anions to cations, so they compare only between sites with like neighbours, and to about 0.03 electron. A positive imbalance makes Vzz more positive, but uneven p orbitals, which aren't counted, often outweigh it.", "The gradient at Pt is what is left of large parts that cancel.", "At La, Mg1, Mg2 and Mg3, a coarser mesh of k-points may change the gradient by up to a quarter, or by 0.04 × 10²¹ V/m² where it is small."]}, "run_times": {"this_property": ["r²SCAN single point with electric field gradients (12 atoms, 660 k-points): 66 s on 4 vCPUs (Intel Xeon).", "r²SCAN single point with electric field gradients on a coarser k-mesh as a check (12 atoms, 320 k-points): 33 s on 4 vCPUs (Intel Xeon).", "r²SCAN single point (12 atoms, 320 k-points): 11 s on 16 vCPUs (AMD EPYC).", "Together these used 9.5 vCPU-minutes."]}}